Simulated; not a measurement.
{"formula": "NiN2S2", "space_group": "C2/m", "property": "band gap under pressure", "method": {"name": "r²SCAN+rVV10, from cells of slightly less and more volume with the shape and atoms relaxed, at 0 K", "program": "dft", "known_error": "In our tests of r²SCAN on nine mostly stiff crystals without moments, the gap's dE/d ln V was on average 1.0 eV from the measured one and its dE/dP 7 meV per GPa, though a soft crystal's error per GPa can be many times that."}, "notes": ["Its molecules, chains or layers are only weakly bound to one another, so the modulus, and any slope per GPa, is rough."], "caution": "Some of these results are doubtful; see the notes after them.", "values": {"gap_slope_with_pressure_meV_per_GPa": -21.9, "gap_slope_with_log_volume_eV": 0.27, "least_direct_gap_slope_with_log_volume_eV": -0.16, "hydrostatic_bulk_modulus_GPa": 12.2}, "structure": {"cell": {"a": 5.747, "b": 3.312, "c": 9.557, "beta": 82.75}, "sites": [["Ni", "2a", 0, 0, 0], ["N", "4i", 0.5494, 0, 0.4472], ["S", "4i", 0.3071, 0, 0.1243]], "relaxed_in": "r²SCAN+rVV10", "starting_structure": "a calculated one from the Alexandria database"}, "ground_state": {"method": "r²SCAN+rVV10", "program": "dft", "energy_above_hull_meV_per_atom": 96, "band_gap_eV": 0.65, "magnetic_order": "none"}, "notes_on_the_results": {"notes": ["With 2% less and more volume (steps of 0.02 in ln V), and the shape and atoms relaxed, the pressure changes by +0.28 and −0.21 GPa, which is a bulk modulus of 12.2 GPa. Each 1% of volume changes a by 0.04%, b by 0.06% and c by 0.92%, and the angles too.", "The r²SCAN+rVV10 gap changes by −4 meV when squeezed and by +7 meV when stretched, so dE/d ln V is 0.27 eV and dE/dP is −21.9 meV per GPa.", "The least direct gap changes by +2 meV when squeezed and by −4 meV when stretched, so its dE/d ln V is −0.16 eV and its dE/dP is 13.3 meV per GPa.", "In this method a strain lowers the structure's energy, so it is mechanically unstable, and these results are for it with its symmetry kept.", "A slope of under 1 eV in the volume is within the method's error, so even its sign is unsure.", "The remaining notes are on the crystal's structure and ground state.", "The crystal's relaxation moved far from the starting structure.", "At its size, the gap in r²SCAN+rVV10 is typically 20 to 40% too narrow, by our tests, and can be under half the real one."]}, "run_times": {"this_property": ["r²SCAN+rVV10 relaxation in a fixed cell, 9 runs (5 atoms, 484 k-points): from 7 s (1 step) to 13 s (6 steps) on 16 vCPUs (AMD EPYC), summing to 85 s.", "r²SCAN+rVV10 single point with band energies, 3 runs (5 atoms, 288 k-points, bands at 74 k-points): 10 s each on 4 vCPUs (AMD EPYC), summing to 30 s.", "Together these used 25 vCPU-minutes."]}}